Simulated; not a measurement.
{"formula": "LaP5", "space_group": "P2_1/m", "property": "surface energy and band edges", "of": {"face": "(0 0 1)", "termination": "La, with P at 1.35 Å beneath it as cut"}, "method": {"name": "r²SCAN on a slab, with HSE06 for the band edges that are marked so", "program": "dft", "known_error": "In our tests on ten faces, ionisation energies were on average 0.4 eV off in HSE06 and 0.8 in r²SCAN, and up to 1.1 and 1.7 too low (MgO), and seven faces' affinities 0.3 and 0.4 eV off on average, and up to 0.9 and 1.2; the surface energy is untested."}, "notes": ["The cut parts a slightly buckled plane of atoms, and a face that ends in the whole plane can have very different values.", "The cut breaks 14.8 La–P (3.07 to 3.13 Å) bonds per nm², for the two new faces together.", "The slab is bare and stoichiometric. A learned potential (PET-OMat) chose its cut and starting positions, from which r²SCAN relaxed it, with its middle held. A reconstruction may have been missed."], "caution": "Some of these results are doubtful; see the notes after them.", "values": {"surface_energy_J_per_m2": 0.58, "ionisation_energy_eV": 3.51, "electron_affinity_eV": 3.2, "ionisation_energy_hse06_eV": 3.71, "electron_affinity_hse06_eV": 3.1, "gap_at_face_eV": 0.31, "tensile_surface_stress_averaged_over_directions_N_per_m": -1.3, "outer_atoms_move_out_from_slab_middle_A": {"La": -1.24}}, "structure": {"cell": {"a": 5.575, "b": 9.707, "c": 10.023, "beta": 104.26}, "sites": [["La", "2e", 0.1183, 0.25, 0.473], ["La", "2e", 0.1465, 0.25, 0.9951], ["P", "2e", 0.5623, 0.25, 0.344], ["P", "2e", 0.588, 0.25, 0.8557], ["P", "4f", 0.0848, 0.5337, 0.842], ["P", "4f", 0.1293, 0.5409, 0.361], ["P", "4f", 0.444, 0.5846, 0.8089], ["P", "4f", 0.4719, 0.5933, 0.3095]], "relaxed_in": "r²SCAN", "starting_structure": "a calculated one from the Materials Project", "slab": {"atoms": 72, "thickness_A": 29.1, "surface_cell": {"a": 5.58, "b": 9.71, "gamma": 90.0}}}, "ground_state": {"method": "r²SCAN", "program": "dft", "energy_above_hull_meV_per_atom": 0, "magnetic_order": "none"}, "notes_on_the_results": {"notes": ["Relaxing moves La atoms by up to 1.4 Å, so the values are of a face that has rearranged, and may no longer end as it was cut.", "Another cut of this face gives 0.58 J/m².", "The remaining notes are on the crystal's structure and ground state.", "In r²SCAN, a gap as narrow as this crystal's is often half the real one, or less."]}, "run_times": {"this_property": ["The learned potential PET-OMat, first guess at the structure, which DFT may not use (24 atoms): 10 s on 4 vCPUs (AMD EPYC).", "The learned potential PET-OMat, screening and relaxations of candidate slabs, 3 runs (at most 128 atoms): from 79 s (1 face) to 9.2 min (14 faces) on 16 vCPUs (AMD EPYC), summing to 13 min.", "r²SCAN relaxation in a fixed cell, 11 runs (cell with vacuum): from 38 s (48 atoms, 12 k-points, 7 steps) to 98 s (48 atoms, 8 k-points, 14 steps) on 16 vCPUs (Intel Xeon), summing to 13 min.", "r²SCAN single point, 19 runs: from 10 s (48 atoms, 6 k-points, cell with vacuum) to 91 s (72 atoms, 18 k-points, cell with vacuum) on 16 vCPUs (Intel Xeon), summing to 9.8 min.", "r²SCAN single point with band energies, 6 runs: from 14 s (24 atoms, 45 k-points, bands at 1 k-point) to 2.9 min (72 atoms, 18 k-points, bands at 18 k-points, cell with vacuum) on 16 vCPUs (Intel Xeon), summing to 12 min.", "r²SCAN single point with band energies (24 atoms, 36 k-points, bands at 1 k-point): 22 s on 4 vCPUs (Intel Xeon).", "HSE06 single point with band energies (24 atoms, 36 k-points, bands at 1 k-point): 41 s on 32 vCPUs (Intel Xeon).", "HSE06 single point, 5 runs (48 atoms, 6 k-points, cell with vacuum): 93 s to 2.6 min each on 16 vCPUs (Intel Xeon), summing to 10 min.", "Together these used 16 vCPU-hours.", "These runs were for 6 cuts of its faces together."]}}